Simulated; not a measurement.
{"fragment": "Al(CH3)I", "formula": "AlCH3I", "face": "θ-CuAl₂(001)", "about": "Part of a network of reactions for the thermal atomic layer deposition of CuAl2 on itself. The slab was cut from the crystal at rev-vdW-DF2's lattice (a = 6.044, c = 4.870 Å), and is 7.1 Å thick, with its lowest 55% of atoms held and Al outermost. In rev-vdW-DF2 it had the lowest surface energy of 29 endings of 9 low-index faces that aren't polar, each in its smallest cell, at chemical potentials midway between those of the film's equilibria with its two neighbouring solids. In rev-vdW-DF2's tests of this slab with Cl, CO and an adatom, a finer k-mesh than the energies' moved an energy of adsorption by up to 0.07 eV (5.8%), a wider cell (where the site was the same) by 0.02 eV (1.8%), and more held layers by 0.10 eV (8.0%), where the percentages are of those energies' mean size. The film is taken to be this form of the crystal, though it may grow in another, or be amorphous.", "method": "Plane-wave PAW DFT. rev-vdW-DF2 made the structures and vibrations, from starts that learned potentials proposed, and r²SCAN+rVV10, optB88-vdW and RPBE are single points on those structures. optB88-vdW is close kin to rev-vdW-DF2, so their agreement shows little, and RPBE has no dispersion, so it binds large fragments too weakly. A star marks what is adsorbed. Each fragment is alone in its cell on a clean face, where a film that grows is crowded and rough. Energies are electronic, with no zero-point energy unless they say so. The slab is Al64Cu24, with its lowest 48 atoms held, in a cell of 1.46 nm² by 25 Å, with a dipole correction. Its k-mesh is 3×3 for structures and 3×3 for energies, which are extrapolated from a Gaussian smearing of 0.2 eV. Each energy had a search for lower electronic states. rev-vdW-DF2's also tested for a magnet, and the other methods have spin only where it found one. Free molecules and solids were relaxed in rev-vdW-DF2 too, in cells and meshes of their own, and each method has one cutoff for them and the slab. Atoms count as bonded within 1.22 times the sum of their covalent radii plus 0.1 Å, and hollows of different stacking aren't told apart. Wavenumbers are with the slab held still, so by the reduced mass the stretch of a bond to one of its atoms is too low, by up to about half where that atom is much the lighter.", "search": "The learned potential PET-MAD relaxed 112 starts, which were made by docking it at random sites. It then tried 64 changes to the lowest. Another learned potential relaxed 144 more starts. DFT relaxed 5 of the proposed structures.", "known_errors": ["Against 9 binding energies of H, O and small molecules on Ru, Rh and Ir, derived from measurements, the mean absolute error was 0.33 eV (29% of the mean size) in rev-vdW-DF2, 0.49 (43%) in r²SCAN+rVV10, 0.33 (29%) in optB88-vdW and 0.29 (25%) in RPBE. In rev-vdW-DF2, all of them were too strong. RPBE's error is mostly that of NH₃ and two alkanes, which it binds too weakly or not at all. In rev-vdW-DF2, 7 differences between them of over 0.2 eV (0.61 on average) were 25% off, and 100% had the right sign. So rev-vdW-DF2 missed our pass mark (0.2 eV and 25%, with differences under 50% off and 85% right in sign). Trends between faces are barely tested. No measured case had a halogen, a precursor or a large ligand, or was on Mo or a compound.", "In all 26 whole reactions that were checked against tabulated enthalpies (of metal halides, carbonyls and RuO₄), all four methods put the way from the gaseous precursor to the film too far uphill, by a mean 1.6 to 1.9 eV a molecule (47% to 57% of the mean size). Their spread doesn't show this error, and how it's shared among the steps is unknown.", "A random 75 early fragments were searched again, about three times as hard and from another seed. In rev-vdW-DF2 that found a state over 0.1 eV lower (3% of a mean formation energy) in 6 of them, by at most 0.8 eV. The larger ones among them had had about 50 to 65 starts on PET-MAD, where later ones have 112."], "first_starts_that_became_something_else_on_PET-MAD": {"AlI* + CH3*": 7, "Al(CH3)* + I*": 4}, "formation_energy_eV": {"reaction": "Al(solid) + CH4(g) + HI(g) → Al(CH3)I* + H2(g)", "rev-vdW-DF2": -1.47, "r²SCAN+rVV10": -1.45, "optB88-vdW": -1.72, "RPBE": -0.94, "range": "0.78 eV, 56% of their mean size (0.27 eV without RPBE)", "signs": "agree"}, "in_rev-vdW-DF2": {"bonded": "Al to 2 Al; I to 1 Al", "bonds_to_the_slab_Å": {"Al1–Al(s)": [2.6, 2.6], "I6–Al(s)": [2.8]}, "own_bonds_Å": {"Al1–C2": 1.97, "C2–H3": 1.1, "C2–H4": 1.1, "C2–H5": 1.1, "Al1–I6": 2.72}, "bader_charge_e": 0.11, "bader_charges_e": {"Al1": 1.56, "C2": -0.71, "H3": -0.01, "H4": 0.0, "H5": 0.0, "I6": -0.74}, "work_function_eV": {"clean": 4.06, "with_it": 4.27}, "largest_move_of_a_slab_atom_Å": 0.56, "poses_and_their_eV_above_it_on_the_structures_mesh": [["Al to 2 Al; I to 1 Al", 0.0], ["Al to 3 Al; I to 1 Al", 0.12], ["Al to 4 Al and 1 Cu; I to 1 Al", 0.22], ["Al to 4 Al and 1 Cu; I to 1 Al", 0.23]], "structure_Å": "Al1 0.00 0.00 2.22; C2 0.82 0.81 3.82; H3 1.57 1.56 3.53; H4 0.06 1.32 4.44; H5 1.32 0.05 4.44; I6 -1.85 -1.85 2.96; Al(s) 1.18 -1.33 0.31; Al(s) -1.33 1.18 0.31; Al(s) -2.18 -2.18 0.20"}, "run_times": ["a search for a fragment's poses with the learned potential PET-MAD (94 atoms): 398 s on 16 vCPUs (AMD EPYC).", "relaxations with a learned potential, and not DFT (94 atoms): 24 s on one shared H100.", "rev-vdW-DF2 relaxation of a slab, 6 runs (88 to 94 atoms): 45 to 315 s each on 16 vCPUs (AMD EPYC).", "rev-vdW-DF2 single point on a slab, with a search for lower electronic states, 3 runs (88 to 94 atoms): 29 to 267 s each on 16 vCPUs (AMD EPYC).", "r²SCAN+rVV10 single point on a slab, with a search for lower electronic states, 2 runs (88 to 94 atoms): 112 to 211 s each on 16 vCPUs (AMD EPYC).", "optB88-vdW single point on a slab, with a search for lower electronic states, 2 runs (88 to 94 atoms): 32 to 61 s each on 16 vCPUs (AMD EPYC).", "RPBE single point on a slab, with a search for lower electronic states, 2 runs (88 to 94 atoms): 34 to 54 s each on 16 vCPUs (AMD EPYC).", "rev-vdW-DF2 force constants of an adsorbate by finite differences in the DFT code (94 atoms): 1,114 s on 16 vCPUs (AMD EPYC)."]}